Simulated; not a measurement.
{"formula": "TaSe2", "space_group": "C2/m", "property": "one free layer's structure and bands, and the energy to peel it off the crystal", "method": {"name": "r²SCAN+rVV10", "program": "dft", "known_error": "In our tests its exfoliation energies lay within the wide scatter of measurements for three crystals and 35% under the one measurement for a fourth, and of gapless layers only graphene has been compared, whose work function it put 0.3 eV too low."}, "notes": ["The layer's values leave out spin–orbit coupling.", "The shortest contact between the crystal's layers is Se–Se.", "The layer was relaxed with about 14 Å of vacuum between its images, keeping its symmetry, and wasn't tested for distortions or unstable vibrations. Its cell is converged to about 0.3% by its stress, with any steps made between relaxations in fixed cells.", "The space group and the ground state are the bulk crystal's, as are the sizes of the errors in the later notes, though their warnings about the method hold for the layer too."], "structure": {"free_layer": {"layer_group_in_its_standard_setting": "c2/m11", "cell": {"a": 3.491, "b": 9.26, "gamma": 100.87}, "columns": ["element", "x", "y", "height_Å"], "atoms": [["Ta", 0.6544, 0.3087, -0.008], ["Ta", 0.0, 0.0, 0.0], ["Ta", 0.3456, 0.6913, 0.008], ["Se", 0.8892, 0.7785, -1.695], ["Se", 0.5517, 0.1034, -1.693], ["Se", 0.2222, 0.4444, -1.486], ["Se", 0.7778, 0.5556, 1.486], ["Se", 0.4483, 0.8966, 1.693], ["Se", 0.1108, 0.2215, 1.695]], "relaxed_in": "r²SCAN+rVV10"}, "bulk_crystal": {"cell": {"a": 13.831, "b": 3.485, "c": 8.798, "beta": 110.4}, "sites": [["Ta", "2a", 0, 0, 0], ["Ta", "4i", 0.3477, 0, 0.6943], ["Se", "4i", 0.017, 0, 0.3079], ["Se", "4i", 0.3009, 0, 0.3688], ["Se", "4i", 0.356, 0, 0.9834]], "relaxed_in": "r²SCAN+rVV10", "starting_structure": "a calculated one from the Alexandria database"}}, "values": {"exfoliation_energy_meV_per_Å2": 24.9, "exfoliation_energy_meV_per_atom": 88, "layer_band_gap_eV": 0.0, "layer_states_at_fermi_level_per_eV_per_atom": 0.42, "layer_work_function_eV": 5.03, "layer_magnetic_order": "none", "layer_thickness_between_outermost_nuclei_Å": 3.39, "layer_strain_when_freed_percent": {"least": -0.1, "greatest": 0.2}, "layer_spacing_in_the_crystal_Å": 6.27, "shortest_contact_between_layers_Å": 3.51}, "ground_state": {"method": "r²SCAN+rVV10", "program": "dft", "energy_above_hull_meV_per_atom": 20, "magnetic_order": "none"}, "notes_on_the_results": {"notes": ["The remaining notes are on the crystal's structure and ground state.", "The crystal lies 20 meV per atom above another structure of this formula, a measured one (COD 2310532) in space group P6_3/mmc."]}, "run_times": {"this_property": ["r²SCAN+rVV10 single point, 13 runs (9 atoms): from 10 s (96 k-points, cell with vacuum) to 83 s (1,056 k-points) on 16 vCPUs, summing to 11 min.", "r²SCAN+rVV10 relaxation in a fixed cell, 5 runs (9 atoms, 96 k-points, cell with vacuum): from 18 s (4 steps) to 37 s (6 steps) on 16 vCPUs (Intel Xeon), summing to 2.4 min.", "r²SCAN+rVV10 single point with band energies (9 atoms, 96 k-points, bands at 114 k-points, cell with vacuum): 41 s on 16 vCPUs (Intel Xeon).", "Together these used 3.7 vCPU-hours."]}}